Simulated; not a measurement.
{"formula": "Hf6NbZn5", "space_group": "Immm", "property": "relaxed structure and formation energy", "method": {"name": "r²SCAN", "program": "dft", "known_error": "On alloys and other crystals with few anions or none in our tests, it missed measured formation enthalpies by 0.05 eV per atom and volumes by 1.5% on average. Its competing phases and elements may have used any of our builds. Put on one zero, their energies agreed within 0.13 meV per atom in nine of ten, but about one magnetic run in fifty ended in another state."}, "notes": ["A learned potential took the relaxation's first steps, and DFT finished it. No distortion of lower symmetry was looked for, except any that an order of spins or orbitals brings, so the crystal may be unstable against one.", "The values with spin–orbit coupling rest on a further run, with no atom moved. All the others leave it out.", "The hull is built from a list of measured and predicted phases of these elements, in the same method. Most of those were relaxed by a learned potential and then loosely by DFT, which in a few left the potential's cell as it was.", "In our tests the cohesive energies of 22 transition metals missed by 0.4 eV per atom on average, and a compound carries its elements' errors in proportion.", "The states at the Fermi level are averaged over about 0.1 eV.", "A label such as Hf1 counts that element's sites, in the structure's order.", "The formation energy is relative to hcp Hf, bcc Nb and hcp Zn.", "Our list of phases has no other structure of this formula, so none was compared."], "structure": {"cell": {"a": 4.71, "b": 6.569, "c": 14.088}, "sites": [["Hf", "4g", 0, 0.2523, 0], ["Hf", "8l", 0, 0.25, 0.3329], ["Nb", "2b", 0, 0.5, 0.5], ["Zn", "2c", 0.5, 0.5, 0], ["Zn", "4i", 0, 0, 0.1623], ["Zn", "4j", 0.5, 0, 0.3325]], "relaxed_in": "r²SCAN", "before_relaxation": {"source": "a calculated one from the Alexandria database", "space_group": "Immm", "cell": {"a": 4.728, "b": 6.623, "c": 14.164}, "sites": [["Hf", "4g", 0, 0.2515, 0], ["Hf", "8l", 0, 0.2502, 0.3333], ["Nb", "2b", 0, 0.5, 0.5], ["Zn", "2c", 0.5, 0.5, 0], ["Zn", "4i", 0, 0, 0.1635], ["Zn", "4j", 0.5, 0, 0.3325]]}}, "values": {"formation_energy_eV_per_atom": -0.191, "energy_above_hull_meV_per_atom": 23, "cohesive_energy_eV_per_atom": 4.52, "band_gap_eV": 0.0, "states_at_fermi_level_per_eV_per_atom": 0.77, "unenhanced_sommerfeld_coefficient_mJ_per_K2_per_mol_of_atoms": 1.82, "density_g_per_cm3": 11.36, "volume_Å3_per_atom": 18.16, "magnetic_order": "none", "formation_energy_with_spin_orbit_eV_per_atom": -0.193, "band_gap_with_spin_orbit_eV": 0.0, "states_at_fermi_level_with_spin_orbit_per_eV_per_atom": 0.79, "dimensions_of_bonding": 3, "is_polar": false, "nearest_neighbours_Å": {"Hf–Zn": 2.82, "Hf–Nb": 2.87}, "neighbours": {"Hf1": "6 Zn (2 at 2.82, 2 at 2.86 and 2 at 2.87 Å), 2 Nb at 2.88 Å and 6 Hf (1 at 3.25, 1 at 3.32 and 4 at 3.33 Å)", "Hf2": "7 Zn (1 at 2.85, 5 at 2.87 and 1 at 2.91 Å), 1 Nb at 2.87 Å and 6 Hf at 3.28 to 3.33 Å", "Nb": "8 Hf (4 at 2.87 and 4 at 2.88 Å) and 6 Zn at 3.28 Å", "Zn1": "8 Hf (4 at 2.86 and 4 at 2.87 Å), 2 Nb at 3.28 Å and 4 Zn at 3.33 Å", "Zn2": "8 Hf (2 at 2.82, 4 at 2.87 and 2 at 2.91 Å), 2 Nb at 3.28 Å and 4 Zn (2 at 3.29 and 2 at 3.36 Å)", "Zn3": "8 Hf (2 at 2.85 and 6 at 2.87 Å) and 6 Zn (2 at 3.29, 2 at 3.33 and 2 at 3.36 Å)"}, "lowest_mixture_of_other_formulas": [{"formula": "Hf2Zn", "space_group": "I4/mmm", "share_of_atoms": 0.594, "formation_energy_eV_per_atom": -0.202, "structure_is_from": "the Materials Project"}, {"formula": "Hf6Zn7", "space_group": "R-3m", "share_of_atoms": 0.226, "formation_energy_eV_per_atom": -0.256, "structure_is_from": "OQMD"}, {"formula": "Nb6Zn7", "space_group": "R-3m", "share_of_atoms": 0.181, "formation_energy_eV_per_atom": -0.204, "structure_is_from": "the Materials Project"}], "energy_above_that_mixture_meV_per_atom": 23}, "notes_on_the_results": {"notes": ["No lower state came from starting with parallel or opposed spins."]}, "run_times": {"relaxation_and_ground_state": ["The learned potential PET-MAD, first guess at the structure, which DFT may not use (12 atoms): 7 s on 4 vCPUs (AMD EPYC).", "r²SCAN single point, 8 runs (12 atoms): from 13 s (144 k-points, light settings) to 56 s (144 k-points, spin-polarised, light settings) on 4 vCPUs (Intel Xeon), summing to 5.3 min.", "r²SCAN single point, 3 runs: from 15 s (12 atoms, 432 k-points) to 39 s (24 atoms, 72 k-points, spin-polarised, light settings) on 16 vCPUs (Intel Xeon), summing to 70 s.", "r²SCAN relaxation (12 atoms, 200 k-points, 6 steps): 12 s on 16 vCPUs (Intel Xeon).", "r²SCAN single point with band energies (12 atoms, 192 k-points, bands at 175 k-points): 31 s on 16 vCPUs (Intel Xeon).", "r²SCAN single point with density of states (12 atoms, 72 k-points, 576-point k-mesh for the density of states): 12 s on 16 vCPUs (Intel Xeon).", "r²SCAN+SOC single point with density of states (12 atoms, 72 k-points, 576-point k-mesh for the density of states): 54 s on 16 vCPUs (Intel Xeon).", "Together these used 69 vCPU-minutes."]}}